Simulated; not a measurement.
{"formula": "Cr2RhB2", "space_group": "Immm", "property": "optical response and colour of a metal", "method": {"name": "r²SCAN", "program": "dft", "known_error": "In our tests on 21 metals, its reflectance near 633 nm missed the measured one by 4 percentage points in the median, but by 19 to 28 in copper, TiN and AuAl₂, and in an earlier test by 38 in VN."}, "notes": ["The spectrum is that of independent particles, without local fields or spin–orbit coupling. The free electrons' damping isn't calculated, but taken as 0.1 eV. The transitions between bands are smeared by 0.1 eV, and their lifetimes, which would smooth peaks and dips, are left out.", "A reflectance is a flat surface's at normal incidence, and the colour is that of its mirror reflection in daylight. They and ε are means over polarisations. The film is free-standing and has that mean ε, and the sunlight is AM1.5G. The sphere is far smaller than the wavelength, and a value for a range is a mean over photon energy. The dip is the lowest clear local minimum from 390 to 750 nm, and its place is only rough.", "These are the figures of the magnetic order that is given, and can change much with that order. The plasma energy and colour can be far off if the moments are false.", "The lowest plasmon is taken as the first energy at which ε₁ rises through zero with an ε₂ under 2, or under 5 if that zero is sharp. The strongest peak of energy loss can lie far higher. Over 8 eV ε₁ often grazes zero, so the plasmon can be many eV wide, and another zero could have counted. Its energy hasn't been tested against measurement.", "The remaining notes are on the crystal's structure and ground state.", "r²SCAN puts the magnetic metals Cr, Fe and Co too low in energy beside many of their compounds, so one that has been made can seem unstable, most of all where that element is among its competing phases.", "r²SCAN can give a metal moments that are too large, or that the real one lacks, and can choose the wrong order."], "structure": {"cell": {"a": 2.873, "b": 4.837, "c": 7.488}, "sites": [["Cr", "4i", 0, 0, 0.3046], ["Rh", "2b", 0, 0.5, 0.5], ["B", "4g", 0, 0.3277, 0]], "relaxed_in": "r²SCAN", "starting_structure": "a guess, made by putting other elements into a known structure and scaling its cell"}, "values": {"unscreened_plasma_energy_of_free_electrons_eV": 2.38, "least_unscreened_plasma_energy_over_polarisations_eV": 2.03, "polarisation_of_plasmon_and_onset": "along a", "lowest_plasmon_eV": 23.6, "interband_onset_eV": null, "reflectance_percent": {"450 nm": 54, "550 nm": 61, "633 nm": 53, "650 nm": 53}, "permittivity_at_633_nm": {"ε1": 17, "ε2": 24}, "dip_in_reflectance": {"wavelength_nm": 630, "reflectance_percent": 53}, "interband_ε2": {"0.5 eV": 17, "0.75 eV": 23, "1 eV": 20, "1.25 eV": 32, "1.5 eV": 30, "2 eV": 26, "3 eV": 21, "5 eV": 9.5}, "colour_CIELAB": {"L*": 81, "a*": -5, "b*": 4, "C*": 7}, "sunlight_absorbed_by_an_opaque_piece_percent": 45, "daylight_through_a_10_nm_film_percent": 13, "width_of_hyperbolic_range_eV": 0.0, "absorption_of_a_small_sphere_in_water_um2_per_um3": {"400 to 700 nm": 10, "700 to 1350 nm": 2.8}, "mean_interband_ε2_from_800_to_2500_nm": 25}, "ground_state": {"method": "r²SCAN", "program": "dft", "energy_above_hull_meV_per_atom": 111, "magnetic_order": "antiferromagnetic"}, "notes_on_the_results": {"notes": ["The free electrons' plasma energy is 2.38 eV (2.7 along a, 2.0 along b and 2.3 along c). The plasmon is given for light polarised along a, where the crystal conducts best. That polarisation's ε₁ first rises through zero at 0.37 eV, but with an ε₂ of 29 that is too damped to count as a plasmon. The lowest zero that is sharp, or has little loss, is the plasmon at 23.60 eV.", "Up to 8 eV, the mean ε₂ of the transitions between bands has local peaks of 35 at 1.4 eV and 36 at 2.2 eV. For light polarised along a, the ε₂ of the transitions between bands is already over 1 at 0.3 eV, the lowest energy that is looked at, so no onset is given. A clear window, in which it stays under 1 just above the plasmon, is looked for only where the plasmon lies under 5 eV.", "At 633 nm, depending on the polarisation, it reflects 51% along a, 56% along b and 50% along c, a contrast of 6 points.", "The absorption of a small sphere of it in water has no strong, clear peak between 0.5 and 5 eV, but rises to 54 μm² per μm³ by 5 eV. The sphere's plasmon needs ε₁ near −3.5 and a small ε₂.", "From 4.04 eV to 4.91 eV, ε₁ is negative for one polarisation and positive for another, and that is the widest of several such stretches. But to count as hyperbolic it has to be larger in size than ε₂ in both, and no such range is 0.05 eV wide. Within that stretch it comes nearest at 4.40 eV, where ε is −1.8 + 11i along a, −3.5 + 8.6i along b and 1.8 + 9.9i along c."]}, "run_times": {"this_property": ["r²SCAN single point with independent-particle optics (5 atoms, 1,728 k-points, 432-point k-mesh for the optics, 60 bands, k·p interpolation between the k-points, spin-polarised): 70 s on 4 vCPUs (AMD EPYC)."]}}